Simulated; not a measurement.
{"formula": "C15H16N4O2", "space_group": "Cc", "property": "orbital make-up of the electronic states", "method": {"name": "r²SCAN+rVV10, with Löwdin's projections of the states", "program": "our DFT code", "known_error": "In our tests on 61 crystals, our DFT code and VASP agreed within 0.05 eV on a centre and 1 point on a share nine times in ten, but another choice of orbitals often changes a share by 10 to 60% of itself, and typically moves a centre by 0.1 eV, or by 0.3 for an early metal's d and 0.7 for a metal's p."}, "notes": ["Our DFT code projects the states on free atoms' orbitals, made orthogonal by Löwdin's method, and our own script averages over energy, so counts and shares are approximate.", "A shell's centre is the mean energy of the middle 80% of its filled states, over all its element's atoms, and its marks are the means around their 10% and 90% points. Its count includes its share of the bonds, so a formally empty shell has one too.", "What a shell has below the lowest energy that is counted, as in the 2s bands of N, O and F, is left out, so its count can be short.", "Energies are from the valence-band top, and states are counted down to −12 eV. A shell may have gaps between its marks, so its centre is a mean and needn't be a level. Weight in a distant band can pull a mark far out, and the centre too.", "The shares of the highest filled and the lowest empty state are means over any states that are degenerate with them. Those within 0.3 eV can differ, since a flatter band nearby can outweigh that state.", "The rest of the states lies in shells that aren't named, such as most elements' outer s, or in no orbital, as between the atoms.", "The remaining notes are on the crystal's structure and ground state.", "In a crystal of molecules, the gap in r²SCAN+rVV10 was typically 35 to 45% narrower than by G₀W₀ in our tests."], "values": {"filled_shells": {"C 2p": {"electrons_per_atom": 2.7, "centre_eV": -4.68, "lower_mark_eV": -9.3, "upper_mark_eV": -1.1}, "H 1s": {"electrons_per_atom": 0.7, "centre_eV": -5.34, "lower_mark_eV": -9.6, "upper_mark_eV": -2.4}, "O 2p": {"electrons_per_atom": 4.7, "centre_eV": -2.43, "lower_mark_eV": -6.1, "upper_mark_eV": -0.1}, "N 2p": {"electrons_per_atom": 3.6, "centre_eV": -3.96, "lower_mark_eV": -9.3, "upper_mark_eV": -0.2}}, "shares_within_0.3_eV_of_the_valence_band_top_percent": {"O 2p": 37, "N 2p": 36, "C 2p": 17, "H 1s": 3, "the rest": 7}, "shares_within_0.3_eV_of_the_conduction_band_bottom_percent": {"C 2p": 65, "N 2p": 22, "O 2p": 7, "H 1s": 1, "the rest": 5}, "shares_of_the_highest_filled_state_percent": {"O 2p": 40, "N 2p": 34, "C 2p": 16, "H 1s": 3, "the rest": 8}, "shares_of_the_lowest_empty_state_percent": {"C 2p": 67, "N 2p": 19, "O 2p": 7, "H 1s": 2, "the rest": 5}}, "structure": {"cell": {"a": 16.092, "b": 9.723, "c": 9.62, "beta": 110.99}, "sites": [["C", "4a", 0, 0.0317, 0], ["C", "4a", 0.0183, 0.0978, 0.8863], ["C", "4a", 0.1087, 0.4284, 0.307], ["C", "4a", 0.1109, 0.3008, 0.3737], ["C", "4a", 0.1418, 0.4397, 0.1924], ["C", "4a", 0.1752, 0.323, 0.1479], ["C", "4a", 0.1762, 0.2006, 0.2233], ["C", "4a", 0.2174, 0.0747, 0.1851], ["C", "4a", 0.2731, 0.1568, 0.7675], ["C", "4a", 0.3742, 0.1409, 0.8157], ["C", "4a", 0.3729, 0.3219, 0.447], ["C", "4a", 0.4174, 0.0742, 0.9684], ["C", "4a", 0.4261, 0.4266, 0.5316], ["C", "4a", 0.4609, 0.299, 0.3075], ["C", "4a", 0.4793, 0.2282, 0.1827], ["H", "4a", 0.0425, 0.0505, 0.5629], ["H", "4a", 0.0753, 0.0701, 0.8578], ["H", "4a", 0.0818, 0.5176, 0.3438], ["H", "4a", 0.0855, 0.7128, 0.9635], ["H", "4a", 0.1414, 0.4612, 0.6406], ["H", "4a", 0.2018, 0.6752, 0.5592], ["H", "4a", 0.2137, 0.0144, 0.8721], ["H", "4a", 0.2456, 0.8078, 0.1521], ["H", "4a", 0.2558, 0.7679, 0.3368], ["H", "4a", 0.3147, 0.7134, 0.969], ["H", "4a", 0.3541, 0.1486, 0.1133], ["H", "4a", 0.3895, 0.0771, 0.7344], ["H", "4a", 0.386, 0.0253, 0.4691], ["H", "4a", 0.4037, 0.2424, 0.8151], ["H", "4a", 0.4096, 0.4738, 0.6205], ["H", "4a", 0.4877, 0.0554, 0.9902], ["O", "4a", 0.0528, 0.2607, 0.6697], ["O", "4a", 0.2392, 0.072, 0.0736], ["N", "4a", 0.145, 0.1889, 0.3341], ["N", "4a", 0.229, 0.0297, 0.7794], ["N", "4a", 0.3889, 0.2594, 0.3359], ["N", "4a", 0.4111, 0.1555, 0.0904]], "relaxed_in": "r²SCAN+rVV10", "starting_structure": "a measured one from the Crystallography Open Database"}, "ground_state": {"method": "r²SCAN+rVV10", "program": "our DFT code", "energy_above_hull_meV_per_atom": 177, "magnetic_order": "none"}, "notes_on_the_results": {"notes": ["The remaining notes are on the crystal's structure and ground state.", "Its volume ends 8% smaller than in the measured structure from which it began. The calculation leaves out thermal and zero-point expansion."]}, "run_times": {"this_property": ["Our DFT code, r²SCAN+rVV10 single point with density of states (74 atoms, 3×3×3 k-mesh, 7×7×7 k-mesh for the density of states): 6.2 min on 16 vCPUs (Intel Xeon)."]}}